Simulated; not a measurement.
{"formula": "Pb2NiNpO8", "space_group": "Cmmm", "property": "electric field gradients and quadrupole couplings", "method": {"name": "r²SCAN+U (U = 2.4 eV on Ni and 1 eV on Np)", "program": "our DFT code", "known_error": "In our tests on 74 crystals, none a known magnet or with a U, 83 quadrupole couplings lay typically 10% from the measured ones, but small ones can be far off, and in four salts with nearly degenerate d orbitals Fe's Mössbauer splittings were mostly 1.6 to 3 times too large."}, "notes": ["The gradients are for atoms at rest. Vzz is the tensor's principal value of largest size. A coupling is the size of eQVzz/h, for the isotope's tabulated quadrupole moment Q (Stone, IAEA, INDC(NDS)-0833, 2021). A site's number counts its element's sites in the structure's order.", "Spin–orbit coupling is left out, which can move the gradients at and beside Pb and Np. In our tests it moved some heavy elements' by next to nothing, and Bi's in Bi₂Se₃ by over half.", "The gradient at Ni is less sure than the known error says. In our repeats of gradients over 0.3 × 10²¹ V/m² that passed our other checks, our DFT code's and VASP's sizes differed by over a quarter at 17 of 48 sites of Ni and 12 of 44 of Ir, against 4% of all others.", "We haven't compared a gradient at Pb with measurement, so the known error doesn't cover it.", "The gradients are those of the magnetic state, whose order, uneven filling of the orbitals or slight distortion can give a site a gradient or an asymmetry that the structure's symmetry forbids. Where it makes a site's atoms differ, the largest is given. An NQR line leaves out the hyperfine field of that order, which would split it.", "The remaining notes are on the crystal's structure and ground state.", "The ground state's moments on neptunium are the spins alone, without the orbital moments that spin–orbit coupling brings. The real moments on neptunium, and their order, may be quite different, or they may vanish.", "In our tests on oxides, the gap in r²SCAN with a U missed measured ones by 0.5 eV on average, and was about as often too wide as too narrow.", "With spin–orbit coupling a gap in r²SCAN+U is usually too narrow, so it needn't be nearer the real one than the gap without.", "r²SCAN+U can choose the wrong magnetic order, or give one to a crystal that really has none."], "caution": "Some of these results are doubtful; see the notes after them.", "structure": {"cell": {"a": 7.054, "b": 7.083, "c": 6.457}, "sites": [["Pb", "4k", 0, 0, 0.241], ["Ni", "2b", 0.5, 0, 0], ["Np", "2c", 0.5, 0, 0.5], ["O", "4g", 0.2052, 0, 0], ["O", "4h", 0.1932, 0, 0.5], ["O", "8n", 0, 0.3158, 0.2609]], "relaxed_in": "r²SCAN+U (U = 2.4 eV on Ni and 1 eV on Np)", "starting_structure": "a calculated one from the Alexandria database"}, "values": {"sites": {"Pb": {"Vzz_1e21_V_per_m2": 21.4, "asymmetry": 0.66}, "Ni": {"Vzz_1e21_V_per_m2": 1.95, "asymmetry": 0.87, "isotope": "61Ni", "quadrupole_coupling_size_MHz": 7.66, "highest_NQR_line_MHz": 4.29}, "Np": {"Vzz_1e21_V_per_m2": null}, "O1": {"Vzz_1e21_V_per_m2": -13.7, "asymmetry": 0.1, "Vzz_axis": "along b", "isotope": "17O", "quadrupole_coupling_size_MHz": 8.49, "highest_NQR_line_MHz": 2.54}, "O2": {"Vzz_1e21_V_per_m2": -8.63, "asymmetry": 0.24, "Vzz_axis": "along b", "isotope": "17O", "quadrupole_coupling_size_MHz": 5.34, "highest_NQR_line_MHz": 1.59}, "O3": {"Vzz_1e21_V_per_m2": -5.56, "asymmetry": 0.93, "Vzz_axis": "along a", "isotope": "17O", "quadrupole_coupling_size_MHz": 3.44, "highest_NQR_line_MHz": 0.921}}}, "ground_state": {"method": "r²SCAN+U", "program": "our DFT code", "energy_above_hull_meV_per_atom": 47, "magnetic_order": "antiferromagnetic"}, "notes_on_the_results": {"notes": ["In 10²¹ V/m², Vzz comes out as +30.0 (asymmetry 0.70) at Np. That isn't given as a value, since the f shell may be partly filled, and this calculation can't be relied on for which of its orbitals are filled.", "By Löwdin's projections, O1's p orbital along the axis of Vzz holds 1.89 electrons, and the two across it 1.55 each on average; O2's p orbital along the axis of Vzz holds 1.79 electrons, and the two across it 1.56 each on average; O3's p orbital along the axis of Vzz holds 1.70 electrons, and the two across it 1.56 each on average. These counts move charge from anions to cations, so they compare only between sites with like neighbours, and to about 0.03 electron. In our tests such counts followed large changes of a gradient, but not always those of about 10%.", "Where the asymmetry is near 1, Vzz's sign and axis say little.", "The remaining notes are on the crystal's structure and ground state.", "The electrons with a U may settle in several states, and this is the lowest that a search found in this cell."]}, "run_times": {"this_property": ["Our DFT code, r²SCAN+U single point with electric field gradients (24 atoms, 128 k-points, spin-polarised): 26 s on 16 vCPUs (AMD EPYC).", "Our DFT code, r²SCAN+U single point (24 atoms, 128 k-points, spin-polarised): 2.8 min on 16 vCPUs (Intel Xeon).", "Together these used 51 vCPU-minutes."]}}